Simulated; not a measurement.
{"material": "amorphous SiO₂/largely crystalline HfO₂ with an oxide layer of 50% Al and 50% Ge", "family": "dipole layers between amorphous silica and largely crystalline hafnia", "design": {"dopant": "Ge", "codopant": "Al", "share": 50}, "added_cations_1e14_per_cm2": {"Al": 3.63, "Ge": 3.63}, "method": "Learned potentials made this structure. NEP89 quenched the two films, and PET-MAD relaxed them, and then, with every mass set to 25 u, melted the middle of the stack at 5000 K, held it at 3200 K for 4.5 ps, cooled it to 1400 K in 9 ps and then to 100 K, and relaxed it. r²SCAN at 500 eV (PAW, Γ point, dipole correction) then relaxed it for up to 12 steps, towards 0.12 eV/Å. Atoms tagged 0 stayed where the potentials put them, and those tagged 2 moved as one body. The undoped stacks' and crystalline oxides' values were calculated beforehand in the DFT code, with the same PAW files. A threshold shift is the vacuum step of a blank, which is the same stack with a layer of HfO₂, less this stack's.", "check_against_measurements": "This method missed its check: for six elements, differences between mean shifts were 0.32 V off, where 0.25 was allowed and predicting no change gives 0.44. That supports a large change's direction, and not its size. The other quantities are unchecked. Measured with Al alone, in other stacks: +40 mV for each 10¹⁴/cm² (Suarez-Segovia et al., IEEE Electron Device Letters), and +0.12 V for 0.56 nm of its oxide (Zheng et al., IEEE Transactions on Electron Devices, 2022). No measured shift was compared for Ge.", "limits": "There is no silicon channel, gate metal or fixed charge, and the layer was put at the interface by hand. The potentials have no explicit long-range electrostatics. PET-MAD's energies favour large dipoles more than r²SCAN's do, so it probably exaggerates differences between layers. The slab's free faces can set its gap. The melt's height is fixed by an assumed volume for each oxide, which the added thickness mostly repeats.", "note": "This is one small glass. Its step scatters from glass to glass by 0.6 to 1.2 V, depending on the layer, so only the mean of many is a prediction. A state's shares are as the DFT code divides it among the atoms, and another division would give other shares.", "zero_of_the_shifts": "The blank only adds HfO₂ to HfO₂, which should shift nothing, yet its vacuum step lies 0.26 ± 0.05 V from that of the stack with no layer, for an unknown cause. So the zero of these shifts is unsure by about that much, and those from the blank were mostly more negative than the measured ones.", "threshold_shift_of_all_cells_V": {"mean": 0.237, "standard_error": 0.084, "cells": 124, "mean_from_the_stack_with_no_layer": 0.502}, "r2SCAN": {"vacuum_step_hafnia_less_silica_eV": -0.85, "slab_gap_eV": 3.4, "highest_filled_state_shares": {"O": 0.96, "Si": 0.0, "Hf": 0.04, "Al": 0.0, "Ge": 0.0}, "lowest_empty_state_shares": {"O": 0.57, "Si": 0.02, "Hf": 0.15, "Al": 0.02, "Ge": 0.23}, "threshold_shift_V": -0.539, "largest_force_left_eV_per_angstrom": 0.104, "dopants": {"Al": {"effective_coordination_number": 4.07, "oxygen_bond_angstrom": 1.783, "share_of_its_oxygens_on_Si": 0.25, "share_of_its_oxygens_on_Hf": 0.75}, "Ge": {"effective_coordination_number": 4.12, "oxygen_bond_angstrom": 1.775, "share_of_its_oxygens_on_Si": 0.27, "share_of_its_oxygens_on_Hf": 0.67}}, "Si_O_Si_bridges": 43, "oxygens_on_one_Si": 11, "O_O_bonds": 0}, "structure_from_the_learned_potentials": {"cell_angstrom": [10.5, 10.5, 29.0], "elements": "O O O Si O O Si Si O O O O O O Si O O Si Si O O O Si O O Si Si Si Si O O O Si Si O O O O O O O O O Si O Si O O O O O O Si Si Si O Si O Si O Si O O Si O Si Si O O O O O O O Hf O O O Hf O O O Hf O O O O Hf Hf Hf O Hf Hf Hf O Hf Hf O Hf O Hf Hf O O O Hf Hf O O O O O Hf O O O Hf O O O Hf Hf O Hf O Hf Hf O O O O O O O O O Hf O O O O O O O O Al Ge O O Ge O O Al O O Al O O O O Ge Al Ge O O O", "tags": "0010101110110011100001100000111101010111100011001100110001111111000011002121222112111212221121211121112122122111121222122221211111122211222212121111111111111111111111", "positions_angstrom": [[1.993, 1.491, 9.077], [4.124, 2.274, 7.68], [2.892, 7.152, 11.317], [9.264, 4.665, 6.156], [8.569, 9.121, 10.368], [5.684, 2.677, 5.649], [4.736, 9.881, 9.775], [3.487, 3.466, 11.566], [8.19, 1.156, 10.371], [8.797, 4.752, 7.71], [8.029, 7.564, 16.101], [1.106, 5.796, 9.995], [2.145, 7.383, 8.14], [10.11, 0.345, 8.832], [6.017, 4.534, 10.569], [9.74, 8.435, 12.614], [3.526, 3.474, 9.944], [0.971, 0.713, 8.07], [4.201, 2.12, 6.074], [4.209, 0.537, 5.712], [8.827, 8.846, 6.166], [3.016, 2.019, 12.05], [8.654, 10.453, 9.416], [0.707, 1.694, 6.787], [6.186, 9.282, 6.145], [2.077, 8.446, 6.908], [9.853, 7.606, 6.475], [4.667, 9.713, 6.533], [7.222, 2.064, 17.931], [4.935, 7.317, 12.875], [7.202, 4.822, 11.697], [6.696, 4.902, 9.099], [0.854, 7.152, 9.105], [8.779, 4.829, 11.275], [7.365, 2.613, 7.78], [4.964, 3.878, 12.101], [4.688, 10.034, 8.122], [3.318, 10.276, 10.498], [9.058, 6.471, 11.015], [0.487, 8.209, 10.3], [5.156, 3.063, 14.715], [10.065, 7.369, 8.102], [2.804, 2.816, 5.501], [7.881, 3.848, 8.697], [5.796, 0.348, 10.505], [6.742, 1.58, 10.999], [1.689, 9.894, 7.512], [1.978, 3.761, 7.778], [0.861, 6.408, 12.682], [4.983, 5.813, 10.606], [3.549, 8.567, 6.232], [7.71, 10.076, 8.169], [2.874, 0.423, 11.9], [1.823, 5.954, 11.46], [2.926, 2.761, 8.647], [8.186, 3.61, 5.483], [1.425, 3.113, 6.393], [5.033, 8.372, 10.313], [10.296, 7.163, 13.559], [6.831, 1.925, 12.565], [4.516, 7.179, 11.283], [3.327, 3.338, 17.148], [6.207, 2.889, 10.213], [9.527, 8.015, 10.976], [9.304, 6.249, 5.739], [7.235, 2.443, 6.157], [7.643, 9.903, 6.558], [7.726, 0.898, 5.867], [8.903, 3.822, 10.003], [2.403, 4.565, 12.002], [0.268, 4.088, 5.822], [0.856, 7.983, 5.924], [8.303, 4.68, 23.465], [9.43, 10.124, 15.224], [1.759, 2.927, 23.089], [1.791, 0.035, 15.046], [8.301, 1.18, 23.46], [0.288, 9.928, 21.703], [9.674, 8.177, 21.99], [1.79, 1.853, 18.904], [3.2, 5.925, 15.026], [0.286, 2.929, 21.702], [5.288, 6.345, 19.269], [9.785, 2.065, 14.483], [9.682, 4.675, 19.757], [3.01, 9.935, 21.506], [4.508, 8.246, 19.685], [1.76, 9.928, 23.091], [1.76, 6.426, 23.084], [7.01, 6.427, 23.092], [5.878, 6.425, 15.346], [3.486, 2.957, 19.27], [4.426, 8.18, 21.987], [5.34, 10.059, 18.987], [3.054, 8.18, 23.457], [8.695, 9.808, 19.5], [0.481, 6.344, 19.368], [1.066, 9.392, 17.379], [7.007, 2.927, 23.089], [1.358, 6.884, 17.239], [10.425, 2.797, 19.065], [2.266, 5.111, 16.615], [0.611, 1.179, 23.517], [6.999, 8.648, 19.111], [3.054, 4.677, 23.455], [9.674, 1.178, 21.99], [1.956, 0.654, 17.23], [5.863, 8.181, 23.517], [5.536, 2.927, 21.699], [5.79, 9.586, 17.113], [5.736, 2.636, 17.669], [7.688, 1.505, 16.454], [9.603, 4.072, 14.436], [3.012, 6.429, 21.501], [8.859, 9.436, 17.525], [5.538, 6.429, 21.703], [4.421, 1.177, 21.989], [0.613, 4.68, 23.515], [8.509, 4.827, 16.339], [8.262, 9.928, 21.506], [7.009, 9.928, 23.089], [9.672, 4.678, 21.99], [8.304, 8.178, 23.463], [10.108, 8.047, 16.699], [0.613, 8.175, 23.516], [2.806, 8.145, 18.17], [0.321, 10.002, 13.82], [9.716, 4.269, 12.464], [3.82, 0.978, 16.007], [3.917, 6.44, 17.813], [1.822, 7.733, 19.7], [8.26, 6.428, 21.507], [0.288, 6.427, 21.695], [5.862, 4.678, 23.514], [7.482, 4.403, 14.207], [6.9, 5.74, 18.463], [4.425, 4.678, 21.985], [5.86, 1.177, 23.516], [3.007, 2.923, 21.502], [3.053, 1.179, 23.465], [4.45, 4.63, 19.856], [8.258, 2.931, 21.505], [0.754, 4.486, 15.522], [5.54, 9.929, 21.696], [7.124, 0.808, 18.974], [8.458, 5.052, 18.166], [7.552, 5.928, 15.304], [1.335, 0.05, 12.241], [0.024, 1.667, 17.149], [4.444, 7.016, 14.54], [0.48, 8.093, 14.712], [9.163, 6.266, 14.218], [7.233, 8.651, 17.281], [3.382, 10.104, 18.172], [9.554, 6.526, 17.956], [6.202, 3.37, 13.393], [8.394, 3.151, 18.345], [3.892, 8.575, 15.299], [4.478, 1.337, 19.8], [9.754, 8.189, 19.907], [3.579, 10.218, 14.788], [4.688, 2.575, 16.234], [9.297, 1.214, 15.934], [3.864, 10.326, 13.092], [1.485, 4.538, 18.673], [9.731, 1.108, 19.838]]}, "structure_after_r2SCAN": {"cell_angstrom": [10.5, 10.5, 29.0], "elements": "O O O Si O O Si Si O O O O O O Si O O Si Si O O O Si O O Si Si Si Si O O O Si Si O O O O O O O O O Si O Si O O O O O O Si Si Si O Si O Si O Si O O Si O Si Si O O O O O O O Hf O O O Hf O O O Hf O O O O Hf Hf Hf O Hf Hf Hf O Hf Hf O Hf O Hf Hf O O O Hf Hf O O O O O Hf O O O Hf O O O Hf Hf O Hf O Hf Hf O O O O O O O O O Hf O O O O O O O O Al Ge O O Ge O O Al O O Al O O O O Ge Al Ge O O O", "tags": "0010101110110011100001100000111101010111100011001100110001111111000011002121222112111212221121211121112122122111121222122221211111122211222212121111111111111111111111", "positions_angstrom": [[1.993, 1.491, 9.077], [4.124, 2.274, 7.68], [2.854, 7.078, 11.314], [9.264, 4.665, 6.156], [8.56, 9.073, 10.317], [5.684, 2.677, 5.649], [4.691, 9.832, 9.767], [3.451, 3.394, 11.562], [8.162, 1.101, 10.387], [8.797, 4.752, 7.71], [7.872, 7.357, 15.971], [1.089, 5.764, 9.951], [2.145, 7.383, 8.14], [10.11, 0.345, 8.832], [5.988, 4.498, 10.55], [9.629, 8.324, 12.57], [3.534, 3.449, 9.945], [0.971, 0.713, 8.07], [4.201, 2.12, 6.074], [4.209, 0.537, 5.712], [8.827, 8.846, 6.166], [3.014, 1.926, 12.022], [8.657, 10.431, 9.41], [0.707, 1.694, 6.787], [6.186, 9.282, 6.145], [2.077, 8.446, 6.908], [9.853, 7.606, 6.475], [4.667, 9.713, 6.533], [7.036, 1.823, 17.835], [4.904, 7.193, 12.852], [7.176, 4.842, 11.635], [6.673, 4.866, 9.082], [0.854, 7.152, 9.105], [8.746, 4.787, 11.242], [7.365, 2.613, 7.78], [4.92, 3.832, 12.102], [4.688, 10.034, 8.122], [3.253, 10.203, 10.455], [9.054, 6.405, 10.93], [0.475, 8.183, 10.308], [5.024, 2.871, 14.672], [10.065, 7.369, 8.102], [2.804, 2.816, 5.501], [7.881, 3.848, 8.697], [5.741, 0.306, 10.491], [6.697, 1.524, 10.976], [1.689, 9.894, 7.512], [1.978, 3.761, 7.778], [0.794, 6.332, 12.623], [4.928, 5.75, 10.561], [3.549, 8.567, 6.232], [7.71, 10.076, 8.169], [2.784, 0.336, 11.858], [1.783, 5.878, 11.43], [2.926, 2.761, 8.647], [8.186, 3.61, 5.483], [1.425, 3.113, 6.393], [4.99, 8.324, 10.314], [10.208, 7.044, 13.505], [6.772, 1.83, 12.548], [4.476, 7.109, 11.261], [3.164, 3.117, 17.035], [6.178, 2.852, 10.214], [9.493, 7.953, 10.93], [9.304, 6.249, 5.739], [7.235, 2.443, 6.157], [7.643, 9.903, 6.558], [7.726, 0.898, 5.867], [8.887, 3.763, 9.987], [2.34, 4.476, 11.973], [0.268, 4.088, 5.822], [0.856, 7.983, 5.924], [8.146, 4.395, 23.315], [9.221, 9.913, 15.109], [1.601, 2.642, 22.939], [1.627, -0.162, 14.968], [8.143, 0.896, 23.311], [0.13, 9.644, 21.554], [9.516, 7.893, 21.84], [1.642, 1.626, 18.775], [3.065, 5.69, 14.886], [0.128, 2.645, 21.552], [5.113, 6.069, 19.114], [9.646, 1.829, 14.37], [9.497, 4.425, 19.615], [2.853, 9.65, 21.356], [4.348, 7.963, 19.536], [1.602, 9.644, 22.941], [1.602, 6.142, 22.935], [6.853, 6.143, 22.943], [5.723, 6.192, 15.306], [3.379, 2.669, 19.133], [4.268, 7.895, 21.837], [5.174, 9.782, 18.854], [2.896, 7.895, 23.307], [8.553, 9.55, 19.36], [0.306, 6.092, 19.231], [0.88, 9.152, 17.287], [6.849, 2.643, 22.94], [1.195, 6.646, 17.088], [10.269, 2.546, 18.943], [2.142, 4.887, 16.499], [0.453, 0.894, 23.367], [6.841, 8.401, 18.962], [2.896, 4.393, 23.306], [9.516, 0.894, 21.84], [1.783, 0.394, 17.141], [5.705, 7.897, 23.368], [5.378, 2.642, 21.549], [5.622, 9.348, 16.97], [5.529, 2.377, 17.614], [7.482, 1.318, 16.327], [9.481, 3.872, 14.364], [2.855, 6.145, 21.351], [8.695, 9.212, 17.386], [5.381, 6.145, 21.553], [4.263, 0.893, 21.84], [0.455, 4.396, 23.365], [8.372, 4.583, 16.23], [8.104, 9.644, 21.356], [6.851, 9.644, 22.94], [9.514, 4.394, 21.84], [8.146, 7.894, 23.313], [9.953, 7.821, 16.566], [0.455, 7.891, 23.366], [2.628, 7.886, 18.033], [0.134, 9.953, 13.719], [9.662, 4.178, 12.419], [3.664, 0.752, 15.927], [3.729, 6.162, 17.666], [1.666, 7.461, 19.566], [8.103, 6.144, 21.357], [0.13, 6.143, 21.546], [5.704, 4.393, 23.364], [7.351, 4.274, 14.088], [6.724, 5.481, 18.304], [4.267, 4.393, 21.835], [5.702, 0.893, 23.366], [2.849, 2.639, 21.352], [2.895, 0.895, 23.315], [4.303, 4.355, 19.712], [8.1, 2.647, 21.356], [0.63, 4.256, 15.402], [5.382, 9.645, 21.547], [6.964, 0.548, 18.845], [8.3, 4.804, 18.057], [7.418, 5.729, 15.222], [1.232, 0.005, 12.183], [-0.164, 1.433, 17.034], [4.316, 6.802, 14.472], [0.379, 7.998, 14.633], [9.117, 6.107, 14.187], [7.074, 8.433, 17.144], [3.215, 9.841, 18.05], [9.385, 6.283, 17.817], [6.073, 3.214, 13.386], [8.21, 2.902, 18.237], [3.671, 8.336, 15.214], [4.328, 1.038, 19.676], [9.599, 7.927, 19.758], [3.408, 9.991, 14.722], [4.513, 2.337, 16.152], [9.096, 0.991, 15.834], [3.735, 10.164, 13.041], [1.29, 4.306, 18.531], [9.591, 0.839, 19.691]]}, "run_times": ["melt and quench of 2 cells with the learned potential PET-MAD, 64 runs (166 atoms): 2,075 to 5,449 s each on 4 vCPUs (AMD EPYC, Intel Xeon).", "r²SCAN relaxation, 128 runs (166 atoms): 101 to 726 s each on 16 vCPUs (AMD EPYC, Intel Xeon).", "HSE06 single point, 4 runs (166 atoms): 355 to 490 s each on 16 vCPUs (AMD EPYC)."]}